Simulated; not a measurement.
{"formula": "NaVO3", "space_group": "C2/c", "property": "relaxed structure and ground state", "method": {"name": "BEEF-vdW", "program": "VASP 6.6.1", "in_general": "The crystal is relaxed with density functional theory in VASP, a plane-wave PAW code, using BEEF-vdW, a nonlocal van der Waals functional that was trained on molecules, solids and surfaces, with spin. DFT starts from a learned potential's guess (PET-MAD or PET-OMat) where that lies near the starting structure, and from the starting structure too where the guess goes far. A few collinear magnetic orders are tried wherever a moment survives, and the relaxation keeps the starting symmetry unless such an order lowers it. All this is at 0 K, for perfectly ordered crystals, without zero-point energy, spin–orbit coupling or a Hubbard U. VASP gives the energies, forces and stresses, and our own optimiser moves the atoms and the cell, with the stress corrected for the finite cutoff.", "caveats": ["It was published in Cc, but has C2/c within 0.1 Å."]}, "values": {"volume_Å3_per_atom": 14.97, "density_g_per_cm3": 2.71, "formation_energy_eV_per_atom": -2.372, "band_gap_eV": 3.19, "least_direct_gap_eV": 3.23, "magnetic_order": "none"}, "structure": {"cell": {"a": 10.896, "b": 9.773, "c": 5.992, "beta": 110.22}, "sites": [["Na", "4e", 0, 0.0911, 0.25], ["Na", "4e", 0, 0.7193, 0.25], ["V", "8f", 0.2078, 0.4127, 0.2248], ["O", "8f", 0.1297, 0.0998, 0.6711], ["O", "8f", 0.1405, 0.2596, 0.1782], ["O", "8f", 0.1514, 0.4941, 0.9346]], "relaxed_in": "BEEF-vdW", "starting_structure": "a measured one from the Crystallography Open Database", "before_relaxation": {"space_group": "Cc", "cell": {"a": 10.494, "b": 9.434, "c": 5.863, "beta": 108.8}, "sites": [["Na", "4a", 0, 0.088, 0], ["Na", "4a", 0, 0.295, 0.5], ["V", "4a", 0.2076, 0.4102, 0.9887], ["V", "4a", 0.2925, 0.0897, 0.5109], ["O", "4a", 0.127, 0.099, 0.414], ["O", "4a", 0.143, 0.252, 0.933], ["O", "4a", 0.147, 0.494, 0.213], ["O", "4a", 0.352, 0.008, 0.292], ["O", "4a", 0.356, 0.247, 0.574], ["O", "4a", 0.373, 0.399, 0.085]]}}, "measured": ["Measured at an unlisted temperature, in space group Cc: a = 10.494 Å, b = 9.434 Å, c = 5.863 Å and β = 108.80° (Ferroelectrics 9, 49, 1975; COD 1536810). The relaxed volume is 9.0% larger. The relaxed crystal is more symmetric than the measured one: its cell's shape differs by strains of up to 1.9%, and its atoms are displaced by up to 0.21 Å."], "notes_on_the_results": {"notes": ["Relaxed NaVO₃: space group C2/c, 20 atoms in the primitive cell, 14.97 Å³ per atom, 2.71 g/cm³", "The crystal began in space group Cc with 20 atoms in the primitive cell, and ended within 0.03 Å of this higher symmetry.", "Neighbours: Na1 has 6 O (2 at 2.39, 2 at 2.43 and 2 at 2.48 Å) [NaO₆ octahedron, angles 83 to 93°]. Na2 has 6 O (2 at 2.41, 2 at 2.50 and 2 at 2.65 Å). V has 4 O (1 at 1.65, 1 at 1.67 and 2 at 1.82 Å) [VO₄ tetrahedron, uneven bonds, angles 105 to 111°]. O1 has 1 V at 1.67 Å and 3 Na (1 at 2.41, 1 at 2.43 and 1 at 2.48 Å). O2 has 1 V at 1.65 Å and 2 Na at 2.39 and 2.50 Å. O3 has 2 V at 1.82 Å (143° apart) and 1 Na at 2.65 Å. The shortest Na–V distance is 3.23 Å, V–V 3.45 Å and Na–Na 3.49 Å.", "DFT ends in this structure both from the starting structure and from a learned potential's guess.", "Formation energy: −2.372 eV per atom, from bcc Na (space group Im-3m), bcc V (space group Im-3m) and O₂ molecules.", "Magnetism: no moments survive from a start with parallel spins.", "Band gap (BEEF-vdW): 3.19 eV, indirect, from a point near k = (0.17, 0, −0.29) to the zone-boundary point k = (1, 0, 0). The least direct gap is 3.23 eV, at a point near k = (0.15, 0, −0.21). Here k is in the reciprocal axes of the conventional cell."]}, "run_times": {"this_calculation": ["VASP, BEEF-vdW single point, 2 runs (20 atoms, 18 k-points, spin-polarised, light settings): 84 to 99 s each on 32 vCPUs (AMD EPYC).", "The learned potential PET-OMat, finite-difference Hessian to precondition DFT's relaxation, 3 runs (20 atoms): 12 to 15 s each on 4 vCPUs (AMD EPYC), summing to 39 s.", "VASP, BEEF-vdW relaxation, 3 runs (20 atoms): from 4.2 min (18 k-points, 6 steps) to 5.8 min (75 k-points, 3 steps) on 32 vCPUs (AMD EPYC), summing to 15 min.", "VASP, BEEF-vdW single point with band energies (20 atoms, 36 k-points, bands at 138 k-points): 8.5 min on 32 vCPUs (AMD EPYC).", "Together these used 14 vCPU-hours."]}}